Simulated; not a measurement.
{"formula": "NbV2Al", "space_group": "Fm-3m", "property": "band gap", "method": {"name": "HSE06, without phonons or spin–orbit coupling", "program": "dft", "known_error": "In our tests on 44 magnetic insulators of 3d metals, HSE06 missed the measured gap, mostly an edge of absorption, by 0.7 eV on average, and was usually too wide."}, "notes": ["HSE06's band edges were sought on its k-mesh, at points where the ground state's bands lie at or near their edges, and where its own levels pointed to a narrower gap. So a place that symmetry doesn't fix is usually taken from those bands, and is only rough.", "HSE06 can open a false gap in a magnetic chalcogenide, pnictide or intermetallic compound of V, Cr, Fe, Co or Ni that is really a metal, or make a real gap far too wide: in one of our tests three times the measured one.", "Coordinates of k are in the reciprocal axes of the conventional cell.", "The remaining notes are on the crystal's structure and ground state.", "r²SCAN can choose the wrong magnetic order, or give one to a crystal that really has none."], "structure": {"cell": {"a": 6.282}, "sites": [["Nb", "4a", 0, 0, 0], ["V", "8c", 0.25, 0.25, 0.25], ["Al", "4b", 0.5, 0.5, 0.5]], "relaxed_in": "r²SCAN", "starting_structure": "a calculated one from the Alexandria database"}, "values": {"band_gap_eV": 1.26, "gap_type": "indirect", "valence_top_at": "L", "conduction_bottom_at": "near k = (0.57, 0.57, 0)", "least_direct_gap_eV": 1.33, "least_direct_gap_at": "near k = (0.57, 0.57, 0)"}, "ground_state": {"method": "r²SCAN", "program": "dft", "energy_above_hull_meV_per_atom": 0, "band_gap_eV": 0.75, "magnetic_order": "antiferromagnetic"}, "run_times": {"this_property": ["HSE06 single point with band energies (4 atoms, 5×5×5 k-mesh, bands at 5 k-points, spin-polarised): 13 s on 16 vCPUs (AMD EPYC)."]}}